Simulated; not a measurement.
{"formula": "YFe4B", "space_group": "P6/mmm", "property": "plasma frequency and Fermi velocity", "method": {"name": "r²SCAN", "program": "The DFT code and BoltzTraP2 26.3.1", "known_error": "In our tests on 28 metals, its plasma frequencies missed the measured ones by 13% in the median and were mostly too high, most of all in the magnets Fe and FeSn, at 1.7 and 2.6 times the measured."}, "notes": ["BoltzTraP2 interpolated the bands from 259 irreducible k-points. The sums over the Fermi surface are at 300 K, without spin–orbit coupling. The plasma frequency is Drude's, unscreened. All electrons are taken to have one mean free path λ, which isn't calculated. Correlations that make electrons heavier are left out.", "These are the figures of the magnetic order that is given, and can change much with that order.", "The remaining notes are on the crystal's structure and ground state.", "r²SCAN puts the magnetic metals Cr, Fe and Co too low in energy beside many of their compounds, so one that has been made can seem unstable, most of all where that element is among its competing phases.", "r²SCAN can give a metal moments that are too large, or that the real one lacks, and can choose the wrong order."], "structure": {"cell": {"a": 5.077, "c": 7.054}, "sites": [["Y", "1a", 0, 0, 0], ["Y", "1b", 0, 0, 0.5], ["Fe", "2c", "1/3", "2/3", 0], ["Fe", "6i", 0.5, 0, 0.2852], ["B", "2d", "1/3", "2/3", 0.5]], "relaxed_in": "r²SCAN", "starting_structure": "a calculated one from the Open Quantum Materials Database"}, "values": {"plasma_frequency_eV": 3.23, "rms_fermi_velocity_1e5_m_per_s": 3.71, "resistivity_times_mean_free_path_1e-16_ohm_m2": 20.1, "lowest_plasma_frequency_eV": 2.61, "highest_plasma_frequency_eV": 4.2, "resistivity_times_mean_free_path_along_best_axis_1e-16_ohm_m2": 14.6, "resistivity_times_mean_free_path_along_worst_axis_1e-16_ohm_m2": 24.6, "spin_polarisation_of_current_percent": 54}, "ground_state": {"method": "r²SCAN", "program": "dft", "energy_above_hull_meV_per_atom": 22, "magnetic_order": "ferromagnetic"}, "notes_on_the_results": {"notes": ["The plasma frequency is 2.61 eV in the ab plane and 4.20 along c, with a root mean square of 3.23.", "The resistivity times λ is 24.6 × 10⁻¹⁶ Ω m² in the ab plane and 14.6 along c, with a harmonic mean of 20.1.", "The mean plasma frequency is 2.83 eV for the majority spin and 1.55 eV for the minority spin, which add in squares. In these sums the two spins have 0.19 and 0.19 states per eV and atom, with root-mean-square velocities of 4.63 and 2.51 × 10⁵ m/s. With one relaxation time, the current's spin polarisation is 54%, in favour of the majority spin."]}, "run_times": {"this_property": ["r²SCAN single point with band energies, 5 runs (12 atoms, 800 k-points, spin-polarised): from 16 s (bands at 48 k-points) to 37 s (bands at 320 k-points) on 16 vCPUs (AMD EPYC), summing to 2.1 min.", "BoltzTraP2, band interpolation and Boltzmann transport, 3 runs (12 atoms): from 7 s (13 bands, 48 irreducible k-points) to 9 s (13 bands, 259 irreducible k-points) on 4 vCPUs (AMD EPYC), summing to 23 s.", "Together these used 35 vCPU-minutes."]}}